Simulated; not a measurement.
{"material": "amorphous W₆₂Ta₂₇Ni₁₁", "family": "amorphous metals", "design": {"base": "W", "second": "Ni", "second_percent": 11, "third": "Ta", "third_percent": 27, "fourth": null, "fourth_percent": 0}, "nominal_atomic_percent": {"Ni": 11.0, "Ta": 27.0, "W": 62.0}, "method": "One cell of this glass, which learned potentials quenched from the melt and DFT then relaxed. One cell's values scatter about the glass's. So fast a quench leaves more disorder than a real glass has, and the composition may really crystallise or unmix. VASP then calculated the cells in r²SCAN at one k-point, without spin. A cell counts as relaxed if no force is over 0.15 eV/Å. For the moduli, our DFT code relaxed the atoms of this cell further, to a tolerance of 0.01 eV/Å, in r²SCAN at one k-point, at VASP's volume and with spin treated as in VASP. No atom moved by more than 0.01 Å. Our DFT code then relaxed the atoms again under each of six strains, at ±1%. A cell gives no moduli if an atom then moves by over 0.15 Å. One k-point is coarse for a metal, so a finer mesh could move the moduli either way. The moduli are Voigt's averages, an upper bound. Neighbours are counted within the mean of their solid-angle shells, and their means are over the atoms. The mean bond length averages each kind of bond's median. The formation energy is from the elements' crystals and molecules, whose runs had their own cutoff and k-meshes, with no correction.", "check_against_measurements": {"summary": "Against measurements on amorphous metals, this method's mean error, and its root-mean-square error in a change, were: density 3% high and 9% (31 cases); Young's modulus 9% low and 17% (58 cases, and 2 with no value). Over amorphous materials of all sorts, they were 1% high and 2% for 50 bond lengths, and 1% high and 13% for 53 coordination numbers. No formation energy or thermal conductivity was compared. Magnetisations were compared almost only for alloys rich in Fe, Co and Ni. The spins start parallel, so a dilute alloy can keep a moment here and really be no ferromagnet, as Co₄₅Y₅₅ did, with 0.12 T. Moduli for which DFT relaxed the atoms under strain, as here, weren't compared with measurements. In those that were, a learned potential proposed how the atoms shift, which relaxes them less fully, and so gives stiffer values. So this record's method is probably further below measured moduli, on average, than that comparison shows.", "properties": {"density": {"bar": "missed, with an error in a change of 9%, against a bar of 5.5% and 80% for predicting no change", "least_change_taken_as_resolved": "10%"}, "Young's modulus": {"bar": "unchecked", "least_change_taken_as_resolved": "22%"}}}, "atoms_in_the_cell": {"Ni": 11, "Ta": 26, "W": 60}, "density_g_per_cm3": 17.201, "youngs_modulus_gpa": 172.291, "mean_coordination": 12.66, "mean_bond_length_angstrom": 2.884, "formation_energy_ev_per_atom": 0.257, "bulk_modulus_gpa": 248.09, "shear_modulus_gpa": 62.233, "failures": [], "structure_from_the_learned_potential": {"cubic_cell_side_angstrom": 11.655, "positions_angstrom": {"Ni": [[3.918, 5.612, 6.795], [11.636, 2.916, 2.523], [3.227, 9.185, 8.631], [5.495, 7.247, 9.553], [7.086, 8.69, 8.589], [11.372, 2.007, 0.062], [0.122, 11.114, 4.451], [9.021, 4.421, 5.538], [1.123, 6.513, 11.024], [10.454, 9.804, 6.374], [10.187, 5.678, 0.292]], "Ta": [[8.104, 6.332, 10.058], [1.995, 10.949, 2.246], [10.59, 6.209, 6.184], [10.679, 3.462, 7.486], [7.436, 3.328, 10.526], [11.486, 10.976, 11.555], [2.084, 4.164, 3.017], [1.589, 2.141, 7.212], [6.671, 11.106, 0.675], [7.746, 5.193, 1.271], [8.203, 1.944, 5.983], [3.723, 0.478, 8.8], [5.212, 8.775, 4.468], [5.047, 10.196, 7.21], [3.045, 8.102, 6.13], [10.835, 0.735, 6.501], [10.117, 5.083, 3.167], [0.188, 6.841, 2.022], [0.769, 4.282, 0.496], [7.978, 0.814, 2.856], [5.757, 4.979, 8.684], [4.391, 9.468, 1.375], [1.61, 10.78, 7.046], [8.169, 10.965, 7.461], [6.485, 0.622, 9.9], [10.386, 8.189, 11.234]], "W": [[3.185, 10.668, 4.662], [1.706, 1.643, 1.315], [8.033, 6.545, 7.002], [6.233, 4.488, 5.878], [7.756, 3.626, 3.56], [0.221, 3.693, 5.103], [9.618, 8.324, 8.28], [8.466, 10.23, 10.214], [5.187, 9.923, 10.206], [3.681, 1.864, 3.027], [7.205, 9.445, 2.957], [6.917, 8.306, 0.008], [3.616, 3.471, 0.869], [5.83, 2.176, 4.486], [8.932, 1.511, 8.742], [3.239, 4.989, 10.517], [5.586, 7.138, 2.105], [11.544, 1.375, 9.361], [4.186, 6.185, 4.4], [0.973, 4.198, 9.375], [0.59, 8.106, 7.294], [3.026, 6.239, 1.459], [9.051, 10.179, 1.285], [5.222, 4.425, 2.853], [8.843, 7.567, 1.804], [3.983, 1.057, 6.036], [10.008, 3.739, 10.287], [6.097, 2.091, 7.636], [1.44, 1.416, 4.4], [8.232, 4.189, 8.042], [2.654, 6.68, 8.678], [9.259, 10.782, 4.436], [2.257, 2.134, 10.328], [2.656, 8.303, 3.167], [1.423, 5.163, 6.968], [0.549, 8.81, 4.765], [1.24, 6.286, 4.517], [6.248, 2.347, 1.277], [5.544, 5.343, 11.599], [10.938, 6.164, 9.063], [3.676, 3.465, 7.981], [0.934, 8.714, 9.72], [7.262, 6.455, 4.244], [1.545, 8.701, 0.652], [4.892, 2.759, 10.3], [3.322, 3.658, 5.288], [10.803, 10.58, 8.864], [4.188, 0.594, 0.336], [9.728, 7.762, 4.228], [10.836, 0.533, 2.198], [2.5, 10.671, 10.776], [9.398, 3.011, 1.348], [3.678, 7.811, 10.999], [7.679, 8.871, 5.874], [11.251, 9.461, 2.388], [5.226, 11.485, 3.012], [5.568, 7.343, 6.878], [10.035, 2.112, 4.152], [9.006, 0.977, 11.458], [6.575, 11.327, 5.275]]}}, "structure_relaxed_by_dft": {"cubic_cell_side_angstrom": 11.65, "positions_angstrom": {"Ni": [[3.87, 5.565, 6.795], [11.639, 3.039, 2.569], [3.162, 9.221, 8.552], [5.645, 7.25, 9.544], [7.064, 8.853, 8.575], [11.332, 1.986, 0.082], [0.146, 11.147, 4.448], [8.919, 4.495, 5.604], [1.05, 6.472, 10.975], [10.458, 9.737, 6.299], [10.215, 5.639, 0.297]], "Ta": [[8.05, 6.236, 10.129], [2.054, 10.953, 2.24], [10.384, 6.421, 6.084], [10.61, 3.489, 7.407], [7.415, 3.266, 10.538], [11.547, 11.002, 11.543], [2.118, 4.318, 3.009], [1.524, 2.164, 7.216], [6.687, 11.064, 0.691], [7.755, 5.143, 1.286], [8.155, 1.942, 5.962], [3.68, 0.433, 8.8], [5.262, 8.73, 4.478], [5.09, 10.18, 7.147], [3.053, 8.064, 6.15], [10.83, 0.727, 6.463], [10.036, 5.207, 3.23], [0.193, 6.804, 1.961], [0.783, 4.23, 0.454], [7.975, 0.849, 2.86], [5.675, 4.904, 8.724], [4.432, 9.391, 1.362], [1.622, 10.787, 6.98], [8.231, 10.911, 7.381], [6.47, 0.549, 9.862], [10.402, 8.171, 11.201]], "W": [[3.252, 10.642, 4.654], [1.679, 1.702, 1.387], [7.927, 6.48, 7.242], [6.203, 4.53, 5.874], [7.734, 3.644, 3.608], [0.229, 3.754, 5.067], [9.573, 8.342, 8.303], [8.559, 10.238, 10.21], [5.18, 9.884, 10.176], [3.693, 1.882, 3.036], [7.234, 9.447, 2.974], [6.983, 8.353, 0.005], [3.637, 3.455, 0.879], [5.798, 2.145, 4.501], [8.936, 1.465, 8.7], [3.218, 4.935, 10.502], [5.691, 7.106, 2.121], [11.479, 1.423, 9.372], [4.209, 6.175, 4.419], [0.938, 4.196, 9.369], [0.551, 8.069, 7.335], [3.096, 6.273, 1.315], [9.094, 10.168, 1.35], [5.244, 4.429, 2.895], [8.833, 7.524, 1.725], [3.972, 1.072, 6.091], [9.991, 3.71, 10.238], [6.066, 2.035, 7.634], [1.469, 1.439, 4.41], [8.136, 4.065, 8.052], [2.612, 6.628, 8.682], [9.276, 10.847, 4.435], [2.214, 2.09, 10.361], [2.731, 8.137, 3.157], [1.334, 5.203, 6.957], [0.702, 8.889, 4.811], [1.031, 6.375, 4.591], [6.281, 2.341, 1.291], [5.552, 5.31, 11.583], [10.918, 6.166, 9.013], [3.597, 3.437, 8.011], [0.962, 8.745, 9.73], [7.35, 6.492, 4.301], [1.575, 8.656, 0.655], [4.863, 2.659, 10.338], [3.244, 3.643, 5.301], [10.82, 10.574, 8.816], [4.185, 0.568, 0.344], [9.828, 8.064, 4.027], [10.88, 0.58, 2.217], [2.536, 10.609, 10.786], [9.41, 2.988, 1.4], [3.661, 7.78, 10.851], [7.775, 8.743, 5.883], [11.328, 9.476, 2.357], [5.204, 11.436, 3.004], [5.527, 7.33, 6.912], [10.013, 2.185, 4.181], [8.979, 0.947, 11.495], [6.627, 11.293, 5.241]]}}, "run_times": ["tight r²SCAN relaxation in our DFT code, 6 runs (97 to 103 atoms): 36 to 193 s each on 16 vCPUs (AMD EPYC, Intel Xeon).", "r²SCAN relaxations in our DFT code at a strain of each sign, 31 runs (97 to 103 atoms): 80 to 402 s each on 16 vCPUs (AMD EPYC, Intel Xeon)."]}